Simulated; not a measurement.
{"series": "Mo adatoms on Cu(110), under strain", "what_changes": "the biaxial strain", "about": "These values are gathered from the members' own records, and the series may have further members that aren't given here. A pair of members is compared in the methods that have both. The methods disagree on it if two put it in opposite orders, each by more than any stated margin, and it's otherwise too close to tell if one is within that margin. Signs are counted likewise. A percentage is null where the mean size is within the margin. Agreement between methods doesn't show that they're right.", "quantities": [{"quantity": "barrier for hopping, in the easiest direction, in eV", "methods_and_checks": [{"for": ["3% of biaxial compression", "1.5% of biaxial compression", "1.5% of biaxial tension", "3% of biaxial tension"], "about": "Plane-wave PAW in the DFT code. Sites and paths were searched on a learned potential that was corrected to each member's first method, and were converged in every semilocal one, while any hybrid's values are single points. A barrier for hopping is the highest saddle on the lowest route that was found from the adatom's lowest site to a copy of it, less that site's energy. On flat faces, mostly of metals, r²SCAN+rVV10's barriers have a median error of 26% against 87 measurements, which misses our mark of 20%. No strained, capped, alloyed or partly covered metal was among them."}, {"for": ["no strain"], "about": "Plane-wave PAW in the DFT code. Sites and paths were searched on a learned potential that was corrected to each member's first method, and were converged in every semilocal one, while any hybrid's values are single points. A barrier for hopping is the highest saddle on the lowest route that was found from the adatom's lowest site to a copy of it, less that site's energy. On flat faces, mostly of metals, r²SCAN+rVV10's barriers have a median error of 26% against 87 measurements, which misses our mark of 20%."}], "members": [{"member": "3% of biaxial compression", "note": "Its own record lists a doubt, and the adatom is only metastable on the surface. A rearranged structure has an adsorption energy of -3.30 eV in r²SCAN+rVV10.", "r²SCAN+rVV10": 0.156, "PBEsol": 0.208, "RPBE": 0.209}, {"member": "1.5% of biaxial compression", "note": "Its own record lists a doubt, and the adatom is only metastable on the surface. A rearranged structure has an adsorption energy of -3.34 eV in r²SCAN+rVV10.", "r²SCAN+rVV10": 0.141, "PBEsol": 0.176, "RPBE": 0.143}, {"member": "no strain", "note": "Its own record lists a doubt, and the adatom is only metastable on the surface. A rearranged structure has an adsorption energy of -3.43 eV in r²SCAN+rVV10.", "r²SCAN+rVV10": 0.151, "PBEsol": 0.183, "RPBE": 0.154}, {"member": "1.5% of biaxial tension", "note": "Its own record lists a doubt, and the adatom is only metastable on the surface. A rearranged structure has an adsorption energy of -3.51 eV in r²SCAN+rVV10.", "r²SCAN+rVV10": 0.15, "PBEsol": 0.185, "RPBE": 0.153}, {"member": "3% of biaxial tension", "note": "Its own record lists a doubt, and the adatom is only metastable on the surface. A rearranged structure has an adsorption energy of -3.58 eV in r²SCAN+rVV10.", "r²SCAN+rVV10": 0.144, "PBEsol": 0.177, "RPBE": 0.146}], "agreement": {"margin": 0.02, "all methods": {"on_each_member's_sign": {"agree": 5, "disagree": 0}, "on_each_pair's_order": {"agree": 0, "disagree": 0, "too_close_to_tell": 10}}, "PBEsol against r²SCAN+rVV10": {"on_each_member's_sign": {"agree": 5, "disagree": 0}, "on_each_pair's_order": {"agree": 0, "disagree": 0, "too_close_to_tell": 10}, "mean_difference": 0.0374, "mean_absolute_difference_as_percent_of_the_mean_size": 25.2, "mean_absolute_difference_in_changes_between_members_as_percent_of_their_mean_size": null}, "RPBE against r²SCAN+rVV10": {"on_each_member's_sign": {"agree": 5, "disagree": 0}, "on_each_pair's_order": {"agree": 0, "disagree": 0, "too_close_to_tell": 10}, "mean_difference": 0.0126, "mean_absolute_difference_as_percent_of_the_mean_size": 8.5, "mean_absolute_difference_in_changes_between_members_as_percent_of_their_mean_size": null}}}, {"quantity": "barrier for hopping, in any other direction, in eV", "methods_and_checks": [{"for": ["3% of biaxial compression", "1.5% of biaxial compression", "1.5% of biaxial tension", "3% of biaxial tension"], "about": "Plane-wave PAW in the DFT code. Sites and paths were searched on a learned potential that was corrected to each member's first method, and were converged in every semilocal one, while any hybrid's values are single points. A barrier for hopping is the highest saddle on the lowest route that was found from the adatom's lowest site to a copy of it, less that site's energy. On flat faces, mostly of metals, r²SCAN+rVV10's barriers have a median error of 26% against 87 measurements, which misses our mark of 20%. No strained, capped, alloyed or partly covered metal was among them."}, {"for": ["no strain"], "about": "Plane-wave PAW in the DFT code. Sites and paths were searched on a learned potential that was corrected to each member's first method, and were converged in every semilocal one, while any hybrid's values are single points. A barrier for hopping is the highest saddle on the lowest route that was found from the adatom's lowest site to a copy of it, less that site's energy. On flat faces, mostly of metals, r²SCAN+rVV10's barriers have a median error of 26% against 87 measurements, which misses our mark of 20%."}], "members": [{"member": "3% of biaxial compression", "note": "Its own record lists a doubt, and the adatom is only metastable on the surface. A rearranged structure has an adsorption energy of -3.30 eV in r²SCAN+rVV10.", "r²SCAN+rVV10": 1.256, "PBEsol": 1.819, "RPBE": 1.352}, {"member": "1.5% of biaxial compression", "note": "Its own record lists a doubt, and the adatom is only metastable on the surface. A rearranged structure has an adsorption energy of -3.34 eV in r²SCAN+rVV10.", "r²SCAN+rVV10": 1.231, "PBEsol": 1.661, "RPBE": 1.209}, {"member": "no strain", "note": "Its own record lists a doubt, and the adatom is only metastable on the surface. A rearranged structure has an adsorption energy of -3.43 eV in r²SCAN+rVV10.", "r²SCAN+rVV10": 1.277, "PBEsol": 1.656, "RPBE": 1.227}, {"member": "1.5% of biaxial tension", "note": "Its own record lists a doubt, and the adatom is only metastable on the surface. A rearranged structure has an adsorption energy of -3.51 eV in r²SCAN+rVV10.", "r²SCAN+rVV10": 1.282, "PBEsol": 1.635, "RPBE": 1.23}, {"member": "3% of biaxial tension", "note": "Its own record lists a doubt, and the adatom is only metastable on the surface. A rearranged structure has an adsorption energy of -3.58 eV in r²SCAN+rVV10.", "r²SCAN+rVV10": 1.265, "PBEsol": 1.558, "RPBE": 1.209}], "agreement": {"margin": 0.02, "all methods": {"on_each_member's_sign": {"agree": 5, "disagree": 0}, "on_each_pair's_order": {"agree": 1, "disagree": 4, "too_close_to_tell": 5}}, "PBEsol against r²SCAN+rVV10": {"on_each_member's_sign": {"agree": 5, "disagree": 0}, "on_each_pair's_order": {"agree": 1, "disagree": 4, "too_close_to_tell": 5}, "mean_difference": 0.404, "mean_absolute_difference_as_percent_of_the_mean_size": 32.0, "mean_absolute_difference_in_changes_between_members_as_percent_of_their_mean_size": 501.6}, "RPBE against r²SCAN+rVV10": {"on_each_member's_sign": {"agree": 5, "disagree": 0}, "on_each_pair's_order": {"agree": 2, "disagree": 2, "too_close_to_tell": 6}, "mean_difference": -0.0168, "mean_absolute_difference_as_percent_of_the_mean_size": 4.4, "mean_absolute_difference_in_changes_between_members_as_percent_of_their_mean_size": 271.5}}}, {"quantity": "barrier for exchange with a surface atom, in eV", "methods_and_checks": [{"for": ["3% of biaxial compression", "1.5% of biaxial compression", "1.5% of biaxial tension", "3% of biaxial tension"], "about": "Plane-wave PAW in the DFT code. Sites and paths were searched on a learned potential that was corrected to each member's first method, and were converged in every semilocal one, while any hybrid's values are single points. In an exchange the adatom takes a surface atom's place, and that atom becomes the adatom. On flat faces, mostly of metals, r²SCAN+rVV10's barriers have a median error of 26% against 87 measurements, which misses our mark of 20%. No strained, capped, alloyed or partly covered metal was among them."}, {"for": ["no strain"], "about": "Plane-wave PAW in the DFT code. Sites and paths were searched on a learned potential that was corrected to each member's first method, and were converged in every semilocal one, while any hybrid's values are single points. In an exchange the adatom takes a surface atom's place, and that atom becomes the adatom. On flat faces, mostly of metals, r²SCAN+rVV10's barriers have a median error of 26% against 87 measurements, which misses our mark of 20%."}], "members": [{"member": "3% of biaxial compression", "note": "Its own record lists a doubt, and the adatom is only metastable on the surface. A rearranged structure has an adsorption energy of -3.30 eV in r²SCAN+rVV10.", "r²SCAN+rVV10": 0.018, "PBEsol": 0.039, "RPBE": 0.039}, {"member": "1.5% of biaxial compression", "note": "Its own record lists a doubt, and the adatom is only metastable on the surface. A rearranged structure has an adsorption energy of -3.34 eV in r²SCAN+rVV10.", "r²SCAN+rVV10": 0.184, "PBEsol": 0.115, "RPBE": 0.114}, {"member": "no strain", "note": "Its own record lists a doubt, and the adatom is only metastable on the surface. A rearranged structure has an adsorption energy of -3.43 eV in r²SCAN+rVV10.", "r²SCAN+rVV10": 0.234, "PBEsol": 0.161, "RPBE": 0.16}, {"member": "1.5% of biaxial tension", "note": "Its own record lists a doubt, and the adatom is only metastable on the surface. A rearranged structure has an adsorption energy of -3.51 eV in r²SCAN+rVV10.", "r²SCAN+rVV10": 0.25, "PBEsol": 0.185, "RPBE": 0.177}, {"member": "3% of biaxial tension", "note": "Its own record lists a doubt, and the adatom is only metastable on the surface. A rearranged structure has an adsorption energy of -3.58 eV in r²SCAN+rVV10.", "r²SCAN+rVV10": 0.245, "PBEsol": 0.181, "RPBE": 0.17}], "agreement": {"margin": 0.02, "all methods": {"on_each_member's_sign": {"agree": 4, "disagree": 0, "too_close_to_tell": 1}, "on_each_pair's_order": {"agree": 7, "disagree": 0, "too_close_to_tell": 3}}, "PBEsol against r²SCAN+rVV10": {"on_each_member's_sign": {"agree": 4, "disagree": 0, "too_close_to_tell": 1}, "on_each_pair's_order": {"agree": 7, "disagree": 0, "too_close_to_tell": 3}, "mean_difference": -0.05, "mean_absolute_difference_as_percent_of_the_mean_size": 31.4, "mean_absolute_difference_in_changes_between_members_as_percent_of_their_mean_size": 36.8}, "RPBE against r²SCAN+rVV10": {"on_each_member's_sign": {"agree": 4, "disagree": 0, "too_close_to_tell": 1}, "on_each_pair's_order": {"agree": 7, "disagree": 0, "too_close_to_tell": 3}, "mean_difference": -0.0542, "mean_absolute_difference_as_percent_of_the_mean_size": 33.6, "mean_absolute_difference_in_changes_between_members_as_percent_of_their_mean_size": 37.3}}}, {"quantity": "adsorption energy, in eV", "methods_and_checks": ["Plane-wave PAW in the DFT code. Sites and paths were searched on a learned potential that was corrected to each member's first method, and were converged in every semilocal one, while any hybrid's values are single points. An adsorption energy is from the clean slab and the free atom, and is negative where the atom binds. Against 26 measured adsorption energies of metal atoms, nearly all on metals, r²SCAN+rVV10's median error is 26% (0.53 eV; always guessing the measured median gives 15%), and it binds too strongly in 21. That misses our mark of 10%."], "members": [{"member": "3% of biaxial compression", "note": "Its own record lists a doubt, and the adatom is only metastable on the surface. A rearranged structure has an adsorption energy of -3.30 eV in r²SCAN+rVV10.", "r²SCAN+rVV10": -3.092, "PBEsol": -3.872, "RPBE": -2.739}, {"member": "1.5% of biaxial compression", "note": "Its own record lists a doubt, and the adatom is only metastable on the surface. A rearranged structure has an adsorption energy of -3.34 eV in r²SCAN+rVV10.", "r²SCAN+rVV10": -3.012, "PBEsol": -3.663, "RPBE": -2.555}, {"member": "no strain", "note": "Its own record lists a doubt, and the adatom is only metastable on the surface. A rearranged structure has an adsorption energy of -3.43 eV in r²SCAN+rVV10.", "r²SCAN+rVV10": -3.061, "PBEsol": -3.675, "RPBE": -2.57}, {"member": "1.5% of biaxial tension", "note": "Its own record lists a doubt, and the adatom is only metastable on the surface. A rearranged structure has an adsorption energy of -3.51 eV in r²SCAN+rVV10.", "r²SCAN+rVV10": -3.094, "PBEsol": -3.708, "RPBE": -2.604}, {"member": "3% of biaxial tension", "note": "Its own record lists a doubt, and the adatom is only metastable on the surface. A rearranged structure has an adsorption energy of -3.58 eV in r²SCAN+rVV10.", "r²SCAN+rVV10": -3.121, "PBEsol": -3.739, "RPBE": -2.648}], "agreement": {"margin": 0.02, "all methods": {"on_each_member's_sign": {"agree": 5, "disagree": 0}, "on_each_pair's_order": {"agree": 7, "disagree": 1, "too_close_to_tell": 2}}, "PBEsol against r²SCAN+rVV10": {"on_each_member's_sign": {"agree": 5, "disagree": 0}, "on_each_pair's_order": {"agree": 7, "disagree": 1, "too_close_to_tell": 2}, "mean_difference": -0.655, "mean_absolute_difference_as_percent_of_the_mean_size": 21.3, "mean_absolute_difference_in_changes_between_members_as_percent_of_their_mean_size": 147.0}, "RPBE against r²SCAN+rVV10": {"on_each_member's_sign": {"agree": 5, "disagree": 0}, "on_each_pair's_order": {"agree": 7, "disagree": 1, "too_close_to_tell": 2}, "mean_difference": 0.453, "mean_absolute_difference_as_percent_of_the_mean_size": 14.7, "mean_absolute_difference_in_changes_between_members_as_percent_of_their_mean_size": 123.1}}}]}